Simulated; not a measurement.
{"formula": "RbKSb2O4", "space_group": "C2", "property": "spin–orbit splittings at the band edges", "method": {"name": "r²SCAN with spin–orbit coupling", "program": "dft", "known_error": "In our tests on 11 semiconductors with no atom heavier than tellurium, r²SCAN's split-off energies were typically 5% under the measured ones (in Carrier and Wei, arXiv:cond-mat/0403409), while its gaps are usually too narrow, and its spin splittings have had only one test against measurement (Sakano et al., arXiv:1205.3005)."}, "notes": ["The bands, and so the gap, were made self-consistent with spin–orbit coupling, with no atom moved.", "Coordinates of k are in the reciprocal axes of the conventional cell.", "The remaining notes are on the crystal's structure and ground state.", "The gap in r²SCAN is typically 20 to 30% too narrow, by our tests."], "structure": {"cell": {"a": 7.936, "b": 8.74, "c": 5.594, "beta": 124.07}, "sites": [["Rb", "2a", 0, 0, 0], ["K", "2b", 0, 0.2755, 0.5], ["Sb", "2a", 0, 0.55, 0], ["Sb", "2b", 0, 0.7354, 0.5], ["O", "4c", 0.1778, 0.5949, 0.4621], ["O", "4c", 0.1795, 0.6915, 0.9664]], "relaxed_in": "r²SCAN", "starting_structure": "a calculated one from the Open Quantum Materials Database"}, "values": {"r²SCAN_gap_without_the_coupling_eV": 2.45, "r²SCAN_gap_with_the_coupling_eV": 2.45, "valence_top_at": "near k = (0.03, 0.75, 0)", "conduction_bottom_at": "zone-boundary point k = (0, 1, 0)", "valence_spin_splitting_meV": 0, "conduction_spin_splitting_meV": 0, "conduction_spin_splitting_coefficient_α_eV_Å": "under 0.05"}, "ground_state": {"method": "r²SCAN", "program": "dft", "energy_above_hull_meV_per_atom": 5, "magnetic_order": "none"}, "notes_on_the_results": {"notes": ["Without the coupling, neither edge is a threefold level that lies clear of the other bands, so no split-off energy is given.", "Spins at the valence edge: the band's two branches lie within 1 meV of each other. The edge lies 0.182 Å⁻¹ from the zone-boundary point k = (0, 1, 0), where time reversal makes them meet, and 8.0 meV higher than the band there. That is more than the splitting, so the edge has been moved by something else, and no linear coefficient describes it.", "Spins at the conduction edge: the band's two branches lie within 1 meV of each other. Near the zone-boundary point k = (0, 1, 0) they have no splitting that is linear in k, or one with a coefficient under 0.05 eV Å. The fit gives about 0.024, which is too small to be resolved here."]}, "run_times": {"this_property": ["r²SCAN+SOC single point with band energies (8 atoms, 60 k-points, with a search for the band edges over many further k-points): 10 s on 16 vCPUs (AMD EPYC)."]}}